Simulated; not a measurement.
{"formula": "WOCl4", "space_group": "I4", "property": "the optical frequencies, with the atoms that move in each", "method": {"name": "lattice dynamics at Γ, starting from the crystal as relaxed in PBE+D3", "program": "our DFT code", "run_in": "PBE+D3", "as_run": ["Our DFT code calculated the vibrations at Γ by perturbation theory in PBE+D3, for the relaxed crystal."], "in_general": "The harmonic frequencies at the zone centre of the primitive cell are calculated in the ground state's own method and magnetic order, for a metal or an insulator. They leave out the longitudinal shift, anharmonicity and the rest of the zone, so they can't show that a crystal is stable. Against 15 or more crystals' measurements, r²SCAN's and HSE06's highest frequency was typically 2 or 3% off, more if soft. Our DFT code gives the force constants, or VASP the forces on displaced atoms, from which our own scripts take them. The scripts impose the crystal's symmetry and the acoustic sum rule, and find the modes."}, "notes": ["Our DFT code calculated the vibrations at Γ by perturbation theory in PBE+D3, for the relaxed crystal."], "caution": "Some of these results are doubtful; see the notes after them.", "values": {"lowest_optical_vibration_at_Γ_in_cm⁻¹": 73, "highest_vibration_at_Γ_without_the_longitudinal_shift_in_cm⁻¹": 791}, "structure": {"cell": {"a": 8.517, "c": 3.927}, "sites": [["W", "2a", 0, 0, 0], ["O", "2a", 0, 0, 0.4445], ["Cl", "8c", 0.0691, 0.741, 0.9267]], "relaxed_in": "PBE+D3", "starting_structure": "a measured one from the Crystallography Open Database"}, "notes_on_the_results": {"notes": ["Optical vibrations at Γ in cm⁻¹, each with the element that has the largest share of its kinetic energy: 73 (100% Cl), 107 (100% Cl), 125 (×2, 93% Cl), 139 (×2, 85% Cl), 159 (59% Cl), 210 (100% Cl), 319 (100% Cl), 329 (×2, 65% O), 355 (×2, 68% Cl), 386 (99% Cl), 791 (94% O). In a polar crystal these are the transverse frequencies.", "Each element's frequency in cm⁻¹, if one of its atoms moved in every primitive cell, all in step, with the other atoms held, as a root mean square over sites and directions: W 199, O 515 and Cl 221. That leaves out the forces between an atom and its own copies, the nearest 3.9 Å away, so an atom that moved alone could be far faster. The root mean square of all the frequencies at Γ, with the three acoustic ones as zero, is 289 cm⁻¹."], "on_the_method": {"caveats": ["D3's coefficients change steeply with this crystal's size, which may have given it a false cell, energy, modulus or magnetic order."]}}, "run_times": {"this_calculation": ["Our DFT code, PBE+D3 DFPT Γ-point phonons with their ground state (6 atoms, 160 k-points): 29 s on 16 vCPUs (Intel Xeon)."]}}